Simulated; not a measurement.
{"what": "The least recoil energy that knocks F off a surface, as in sputtering and in the ion step of plasma atomic layer etching", "surface": "bare Ge(100), with buckled dimers (p(2×2)), then modified (added F: 16 in the cell, or 12.5 per nm²)", "kick": "It's given to the F atom, along the outward normal.", "series": "Other records change the material, its ending, the modifier, its coverage, the kicked atoms or the angle.", "method": "Born–Oppenheimer molecular dynamics in plane-wave PAW DFT, with r²SCAN in VASP, a cutoff of 400 eV and no dipole correction. It has a shifted 2×2 mesh, Gaussian smearing of 0.08 eV, whose free energy it follows, and the PAW files F, Ge and H.", "search": "The kicked atoms are given one common velocity, and the rest start still, at 0 K. Velocity Verlet moves them on VASP's forces, with no thermostat and a time step that keeps each move under about 0.1 Å. As bonds stretch, the electrons are solved again from spin-polarised starts, and a lower state is taken. A trial near the threshold then goes back to about where that state became the lower. The energy that it still gains is added to the outward motion of the kicked atoms and their ligands. A trial ends once the leading atom has turned back, or has come clear, with whatever it carries, by 2.5 Å more than the covalent radii's sum and at least 4 Å, or by 0.8 Å less once it's over the whole slab and pulled by under 0.2 eV/Å. One that does neither in 1.6 ps or 700 steps, or that nears the slab's next image, counts as not leaving. One that is clear counts as leaving if it has energy to spare. That is its kinetic energy along the normal, less the binding that remains and the numerical drift of the total energy, of which a hot molecule, or one with atoms that weren't kicked, is charged only its rise's share. The binding comes from the slab and the fragment calculated apart, each neutral and as it stands. Kicks are tried until one that takes it off and one that doesn't lie within 6%. That assumes that a stronger kick never does less, which can fail where the atom runs into others or can take them with it. Where that seemed likely, a weaker kick was tried too.", "limits": "This is one site and one direction, and counts only the first flight. What leaves is taken to be neutral, and the electrons stay in their lowest state that was found. Their total spin is free to change, which a real flight may be too quick for, and would then cost more. There are no vibrations, which would spread the threshold, and no spin–orbit coupling, which would lower it for a heavy open-shell atom. It isn't the ion energy at which sputtering begins, since an ion passes on only part of its energy, and that has to be turned outwards.", "check_against_measurements": "Three thresholds in r²SCAN were checked against electron-beam damage. A threshold's largest part is the energy to free an atom, which was checked by 24 elements' cohesive energies, without zero-point or spin–orbit terms. In r²SCAN those are a mean of 0.36 eV (6%) off, and the differences between elements 0.51 eV (25%), of which 94% have the right sign. The three thresholds meet the marks that were set beforehand, but those differences miss theirs, of 20%, so a comparison between elemental solids is rough. Its bonds to other elements weren't checked.", "slab": "F₁₆Ge₅₆H₁₆, over 128 Å². The slab was cut from the bulk crystal, with 7 atomic layers and an H-capped back. The lowest 2 layers and their H are held. Of the surface before its modification: The p(2×2) buckling stands in for the real face's closely related c(4×2). The modified layer is the lowest, in r²SCAN+rVV10 in our DFT code, of those that learned potentials proposed after 17,000 trial structures. A plasma leaves a layer that is less ordered, and often thicker. Its lattice is r²SCAN+rVV10's, from our DFT code. Its free atoms were relaxed in r²SCAN in VASP, to a largest force of 0.04 eV/Å.", "threshold_in_r²SCAN": {"eV": 5.3, "between_eV": [5.114, 5.395], "found": "where the spare energy vanishes, by interpolation", "the_F_leaves_just_above_it_as": "F", "ratio_to_the_frozen_removal_energy": 1.08}, "the_kicked_atoms": {"about": "In r²SCAN, before the kick. Bonds are judged by distance, up to 1.25 times the covalent radii's sum, but none is counted between a compound's cations, and only one for an H on a non-metal. Bader's charges scatter by about 0.1 e between like atoms, and divide a bond between the host's own atoms unreliably.", "kicked_mass_Da": 19.0, "depth_of_the_F_under_the_highest_atom_Å": 0.0, "bonds_to_the_rest_Å": {"F–Ge": [1.73]}, "Bader_charges_e": {"the_kicked_F": -0.63, "mean_of_the_atoms_that_hold_it": {"Ge": 1.31}}, "the_slab's_gap_on_these_k_points_eV": 1.55}, "frozen_removal_energy": {"about": "The energy to take the kicked atoms far away with every atom frozen, theirs and the slab's, as single points on the r²SCAN structure. The slab and the free atoms are each neutral, and each the lowest that a few starting spins led to. The other methods start from r²SCAN's electronic states, and only rVV10 has long-range dispersion. Nothing relaxes, so it's more than a desorption energy.", "eV": {"r²SCAN": 4.91, "r²SCAN+rVV10": 4.96, "PBEsol": 5.21, "RPBE": 4.62, "HSE06": 4.73}, "the_methods": "agree that it costs energy", "spread_eV": 0.59, "spread_%_of_r²SCAN's": 12.0, "moments_in_r²SCAN_μB": {"free F": 1, "the slab that is left": 1.0}}, "trials_in_r²SCAN": [{"kick_eV": 5.114, "outcome": "F comes clear, but would fall back", "after_fs": 129, "steps_calculated": 47, "highest_rise_Å": 2.86, "kinetic_energy_along_the_normal_eV": 0.03, "binding_that_remains_eV": 0.25, "spare_eV": -0.26, "gained_by_changes_of_spin_state_eV": 0.02, "drift_of_the_total_energy_%_of_the_kick": 0.8}, {"kick_eV": 5.395, "outcome": "F leaves", "after_fs": 70, "steps_calculated": 30, "highest_rise_Å": 2.56, "kinetic_energy_along_the_normal_eV": 0.45, "binding_that_remains_eV": 0.32, "spare_eV": 0.14, "gained_by_changes_of_spin_state_eV": 0.03, "drift_of_the_total_energy_%_of_the_kick": -0.3}, {"kick_eV": 7.175, "outcome": "F leaves", "after_fs": 40, "steps_calculated": 27, "highest_rise_Å": 2.41, "kinetic_energy_along_the_normal_eV": 2.43, "binding_that_remains_eV": 0.31, "spare_eV": 2.06, "gained_by_changes_of_spin_state_eV": 0.01, "drift_of_the_total_energy_%_of_the_kick": 0.8}], "the_slowest_flight_that_left": {"about": "In r²SCAN, after the kick of 5.395 eV. The rise, the kinetic energy and the pull are along the normal, for the centre of mass of the kicked atoms with any ligands that hung on them, less any that have broken away. Their moment is that within the PAW spheres, which hold only part of it.", "columns": ["fs", "rise_Å", "kinetic_energy_eV", "the_cell's_potential_energy_eV", "pull_back_eV_per_Å", "moment_μB"], "rows": [[7.74, 0.53, 3.69, 1.71, 3.99, 0.0], [17.82, 1.06, 1.92, 3.37, 2.74, 0.0], [31.9, 1.58, 1.02, 4.18, 1.09, 0.54], [47.17, 2.02, 0.67, 4.52, 0.46, 0.6], [70.05, 2.56, 0.45, 4.65, 0.14, 0.64]], "hardest_pull_eV_per_Å": 4.09, "at_a_rise_of_Å": 0.36, "as_F_comes_clear": {"angle_from_the_normal_deg": 1, "kinetic_energy_of_its_sideways_motion_eV": 0.0, "kinetic_energy_of_the_slab_eV": 0.28, "largest_move_of_an_atom_of_the_slab_Å": 0.44}}, "least_energy_of_a_particle_that_could_give_the_kick": {"about": "By the kinematics of one elastic head-on collision, from the r²SCAN threshold. They hold only for one direct hit from behind the atom, as by an electron that has crossed a thin foil, and aren't thresholds for a plasma's ions.", "an_ion_eV": {"He": 9.21, "Ne": 5.3, "Ar": 6.06, "Kr": 8.79, "Xe": 12.0}, "an_electron_keV": 44.0}, "tests_of_the_method": {"The frozen removal energy in r²SCAN on a Γ-centred 3×3 mesh": {"eV": 4.91, "difference_eV": 0.0, "difference_%": 0.0}}, "structure": {"about": "In Å, with atoms counted from 0.", "cell": [[11.313, 0.0, 0.0], [0.0, 11.313, 0.0], [0.0, 0.0, 25.0]], "symbols": ["Ge", "Ge", "Ge", "Ge", "Ge", "Ge", "Ge", "Ge", "Ge", "Ge", "Ge", "Ge", "Ge", "Ge", "Ge", "Ge", "H", "H", "H", "H", "H", "H", "H", "H", "H", "H", "H", "H", "H", "H", "H", "H", "Ge", "Ge", "Ge", "Ge", "Ge", "Ge", "Ge", "Ge", "Ge", "Ge", "F", "F", "Ge", "Ge", "Ge", "Ge", "Ge", "Ge", "Ge", "Ge", "Ge", "Ge", "F", "F", "Ge", "Ge", "Ge", "Ge", "Ge", "Ge", "Ge", "Ge", "Ge", "Ge", "Ge", "Ge", "Ge", "Ge", "Ge", "Ge", "Ge", "Ge", "Ge", "Ge", "F", "F", "F", "F", "F", "F", "F", "F", "F", "F", "F", "F"], "positions": [[8.485, 5.657, 2.938], [0.0, 8.485, 2.938], [8.485, 0.0, 2.938], [0.0, 2.828, 2.938], [2.828, 5.657, 2.938], [5.657, 8.485, 2.938], [2.828, 0.0, 2.938], [5.657, 2.828, 2.938], [9.899, 4.243, 4.352], [1.414, 7.071, 4.352], [9.899, 9.899, 4.352], [1.414, 1.414, 4.352], [4.243, 4.243, 4.352], [7.071, 7.071, 4.352], [4.243, 9.899, 4.352], [7.071, 1.414, 4.352], [7.63, 4.815, 2.007], [9.34, 6.498, 2.007], [0.842, 9.34, 2.007], [10.472, 7.63, 2.007], [7.648, 10.459, 2.0], [9.322, 0.855, 2.0], [10.459, 1.992, 2.0], [0.855, 3.665, 2.0], [1.992, 4.802, 2.0], [3.665, 6.511, 2.0], [4.802, 7.648, 2.0], [6.511, 9.322, 2.0], [1.974, 10.472, 2.007], [3.683, 0.842, 2.007], [4.815, 1.974, 2.007], [6.498, 3.683, 2.007], [0.0, 5.656, 5.762], [11.317, -0.004, 5.761], [1.413, 4.24, 7.173], [1.417, 9.893, 7.173], [2.828, 5.654, 8.589], [2.828, -0.003, 8.589], [4.244, 4.243, 9.987], [4.244, 9.9, 9.987], [5.673, 5.643, 11.329], [5.674, -0.014, 11.329], [7.081, -1.409, 11.393], [5.657, -0.009, 13.059], [2.832, -2.833, 5.761], [14.142, -8.485, 5.762], [4.245, -4.249, 7.173], [4.242, 1.412, 7.173], [5.656, -2.831, 8.589], [5.656, -8.488, 8.589], [7.073, -4.242, 9.987], [7.073, 1.414, 9.987], [8.503, -2.843, 11.329], [8.501, -8.498, 11.329], [9.909, -9.894, 11.393], [8.486, -2.837, 13.06], [-5.657, 0.0, 5.762], [5.661, -5.661, 5.761], [-4.244, -1.417, 7.173], [-4.24, 4.236, 7.173], [-2.829, -0.003, 8.589], [-2.829, -5.659, 8.589], [-1.412, -1.414, 9.987], [-1.412, 4.243, 9.987], [0.016, -0.013, 11.328], [0.017, -5.671, 11.329], [-2.824, 2.824, 5.761], [8.485, -2.829, 5.762], [-1.412, 1.408, 7.173], [-1.415, 7.068, 7.172], [-0.001, 2.826, 8.589], [-0.001, -2.831, 8.589], [1.416, 1.414, 9.987], [1.416, 7.071, 9.987], [2.846, 2.814, 11.329], [2.844, -2.842, 11.329], [4.252, -4.237, 11.393], [4.252, 1.42, 11.394], [2.829, -2.837, 13.059], [1.424, 4.248, 11.392], [0.001, -5.666, 13.059], [2.829, 2.82, 13.059], [9.909, -4.237, 11.393], [-2.828, 2.82, 13.059], [5.657, 5.648, 13.059], [7.081, 4.248, 11.393], [1.424, 9.905, 11.393], [0.0, -0.009, 13.06]], "held_atoms": [0, 1, 2, 3, 4, 5, 6, 7, 8, 9, 10, 11, 12, 13, 14, 15, 16, 17, 18, 19, 20, 21, 22, 23, 24, 25, 26, 27, 28, 29, 30, 31], "kicked_atoms": [43], "direction_of_the_kick": [0, 0, 1], "moves_of_over_0.2_Å_by_the_end_of_the_trial_at_5.395_eV": {"Ge 41": [0.0, 0.0, 0.44], "F 43": [0.01, 0.01, 2.56]}}, "run_times": ["r²SCAN relaxation in VASP (88 atoms): 1,247 s on 32 vCPUs (AMD EPYC).", "single point in VASP (r²SCAN), 7 runs (87 to 88 atoms): 215 to 2,296 s each on 32 vCPUs (AMD EPYC, Intel Xeon).", "single points of a free atom or molecule in VASP, in several spin states (r²SCAN) (1 atoms): 45 s on 16 vCPUs (AMD EPYC).", "a leg of a r²SCAN trajectory in VASP, 6 runs (88 atoms): 1,268 to 9,210 s each on 32 vCPUs (AMD EPYC, Intel Xeon).", "single points in VASP (r²SCAN, r²SCAN+rVV10, PBEsol, RPBE), 2 runs (87 to 88 atoms): 263 to 431 s each on 32 vCPUs (AMD EPYC, Intel Xeon).", "single points of a free atom or molecule in VASP, in several spin states (r²SCAN, r²SCAN+rVV10, PBEsol, RPBE) (1 atoms): 59 s on 16 vCPUs (AMD EPYC).", "r²SCAN single point in VASP, with Bader's charges by critic2 (88 atoms): 179 s on 32 vCPUs (AMD EPYC).", "single points in VASP (r²SCAN, HSE06), 2 runs (87 to 88 atoms): 1,519 to 3,420 s each on 32 vCPUs (AMD EPYC, Intel Xeon).", "single points of a free atom or molecule in VASP, in several spin states (r²SCAN, HSE06) (1 atoms): 47 s on 16 vCPUs (AMD EPYC)."]}